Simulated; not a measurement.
{"formula": "LaAu5Ga2", "space_group": "Immm", "property": "relaxed structure and formation energy", "method": {"name": "r²SCAN", "program": "our DFT code", "known_error": "On alloys and other crystals with few anions or none in our tests, it missed measured formation enthalpies by 0.05 eV per atom and volumes by 1.5% on average. Its competing phases and elements may have used any of our builds. Put on one zero, their energies agreed within 0.13 meV per atom in nine of ten, but about one magnetic run in fifty ended in another state."}, "notes": ["A learned potential took the relaxation's first steps, and DFT finished it. No distortion of lower symmetry was looked for, except any that an order of spins or orbitals brings, so the crystal may be unstable against one.", "The values with spin–orbit coupling rest on a further run, with no atom moved. All the others leave it out. In our tests on six compounds, our DFT code and VASP differed by 0.01 eV per atom on average in the coupling's effect on the formation energy.", "The hull is built from a list of measured and predicted phases of these elements, in the same method. Most of those were relaxed by a learned potential and then loosely by DFT, which in a few left the potential's cell as it was.", "In our tests the cohesive energies of 22 transition metals missed by 0.4 eV per atom on average, and a compound carries its elements' errors in proportion.", "The states at the Fermi level are averaged over about 0.1 eV.", "A label such as Au1 counts that element's sites, in the structure's order.", "The formation energy is relative to double hcp La, fcc Au and α-Ga.", "Our list of phases has no other structure of this formula, so none was compared."], "values": {"formation_energy_eV_per_atom": -0.486, "energy_above_hull_meV_per_atom": 28, "cohesive_energy_eV_per_atom": 3.83, "band_gap_eV": 0.0, "states_at_fermi_level_per_eV_per_atom": 0.35, "unenhanced_sommerfeld_coefficient_mJ_per_K2_per_mol_of_atoms": 0.82, "density_g_per_cm3": 13.06, "volume_Å3_per_atom": 20.08, "magnetic_order": "none", "formation_energy_with_spin_orbit_eV_per_atom": -0.497, "band_gap_with_spin_orbit_eV": 0.0, "states_at_fermi_level_with_spin_orbit_per_eV_per_atom": 0.35, "dimensions_of_bonding": 3, "is_polar": false, "nearest_neighbours_Å": {"Au–Ga": 2.5, "La–Au": 3.35}, "neighbours": {"La": "10 Au (8 at 3.35 and 2 at 3.61 Å) and 4 Ga at 3.41 Å", "Au1": "2 Ga at 2.59 Å (180° apart), 8 Au at 2.94 Å and 2 La at 3.61 Å [cuboctahedron]", "Au2": "3 Ga (1 at 2.50 and 2 at 2.80 Å), 6 Au (2 at 2.89, 2 at 2.94 and 2 at 3.26 Å) and 2 La at 3.35 Å", "Ga": "7 Au (2 at 2.50, 1 at 2.59 and 4 at 2.80 Å) and 2 La at 3.41 Å"}, "lowest_mixture_of_other_formulas": [{"formula": "La14Au51", "space_group": "P-6", "share_of_atoms": 0.406, "formation_energy_eV_per_atom": -0.712, "structure_is_from": "the Materials Project"}, {"formula": "AuGa", "space_group": "Pnma", "share_of_atoms": 0.388, "formation_energy_eV_per_atom": -0.219, "structure_is_from": "the Materials Project"}, {"formula": "La2Au6Ga3", "space_group": "R-3c", "share_of_atoms": 0.206, "formation_energy_eV_per_atom": -0.677, "structure_is_by_analogy": true}], "energy_above_that_mixture_meV_per_atom": 28}, "structure": {"cell": {"a": 4.221, "b": 7.225, "c": 10.534}, "sites": [["La", "2a", 0, 0, 0], ["Au", "2d", 0.5, 0, 0.5], ["Au", "8l", 0, 0.1998, 0.3627], ["Ga", "4j", 0.5, 0, 0.2545]], "relaxed_in": "r²SCAN", "before_relaxation": {"source": "a calculated one from the Alexandria database", "space_group": "Immm", "cell": {"a": 4.222, "b": 7.318, "c": 10.694}, "sites": [["La", "2a", 0, 0, 0], ["Au", "2d", 0.5, 0, 0.5], ["Au", "8l", 0, 0.2017, 0.364], ["Ga", "4j", 0.5, 0, 0.2545]]}}, "notes_on_the_results": {"notes": ["No lower state came from starting with parallel spins."]}, "run_times": {"relaxation_and_ground_state": ["The learned potential PET-MAD, first guess at the structure, which DFT may not use (8 atoms): 12 s on 4 vCPUs (AMD EPYC).", "Our DFT code, r²SCAN single point, 5 runs (8 atoms): from 11 s (288 k-points, light settings) to 22 s (576 k-points) on 4 vCPUs (AMD EPYC), summing to 81 s.", "Our DFT code, r²SCAN relaxation (8 atoms, 288 k-points, 6 steps): 13 s on 16 vCPUs (AMD EPYC).", "Our DFT code, r²SCAN single point with band energies (8 atoms, 288 k-points, bands at 244 k-points): 11 s on 16 vCPUs (AMD EPYC).", "Our DFT code, r²SCAN single point with density of states (8 atoms, 135 k-points, 1,080-point k-mesh for the density of states): 10 s on 16 vCPUs (AMD EPYC).", "Our DFT code, r²SCAN+SOC single point with density of states (8 atoms, 135 k-points, 1,080-point k-mesh for the density of states): 26 s on 16 vCPUs (AMD EPYC).", "Together these used 22 vCPU-minutes."]}}